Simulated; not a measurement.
{"formula": "Mg5InAl", "space_group": "C2/c", "property": "plasma frequency and Fermi velocity", "method": {"name": "r²SCAN", "program": "The DFT code and BoltzTraP2 26.3.1", "known_error": "In our tests on 28 metals, its plasma frequencies missed the measured ones by 13% in the median and were mostly too high, most of all in the magnets Fe and FeSn, at 1.7 and 2.6 times the measured."}, "notes": ["BoltzTraP2 interpolated the bands from 11502 irreducible k-points. The sums over the Fermi surface are at 300 K, without spin–orbit coupling. The plasma frequency is Drude's, unscreened. All electrons are taken to have one mean free path λ, which isn't calculated. Correlations that make electrons heavier are left out."], "values": {"plasma_frequency_eV": 5.97, "rms_fermi_velocity_1e5_m_per_s": 9.33, "resistivity_times_mean_free_path_1e-16_ohm_m2": 13.9, "lowest_plasma_frequency_eV": 5.57, "highest_plasma_frequency_eV": 6.28, "resistivity_times_mean_free_path_along_best_axis_1e-16_ohm_m2": 12.7, "resistivity_times_mean_free_path_along_worst_axis_1e-16_ohm_m2": 15.7}, "structure": {"cell": {"a": 7.709, "b": 8.273, "c": 10.246, "beta": 107.91}, "sites": [["Mg", "4e", 0, 0.1503, 0.25], ["Mg", "8f", 0.1103, 0.3514, 0.5338], ["Mg", "8f", 0.203, 0.1944, 0.8386], ["In", "4a", 0, 0, 0], ["Al", "4e", 0, 0.495, 0.25]], "relaxed_in": "r²SCAN", "starting_structure": "a calculated one from the Alexandria database"}, "ground_state": {"method": "r²SCAN", "program": "dft", "energy_above_hull_meV_per_atom": 94, "magnetic_order": "none"}, "notes_on_the_results": {"notes": ["The plasma frequency is 6.28 eV normal to the bc plane, 6.05 along c and 5.57 along b, with a root mean square of 5.97. On their own k-mesh, these sums have 0.35 states per eV and atom at the Fermi level.", "The resistivity times λ is 12.7 × 10⁻¹⁶ Ω m² at 12° from the normal to the bc plane, 13.5 at 12° from c and 15.7 along b, with a harmonic mean of 13.9."]}, "run_times": {"this_property": ["r²SCAN single point with band energies, 17 runs (14 atoms, 144 k-points): from 13 s (bands at 74 k-points) to 98 s (bands at 2,038 k-points) on 16 vCPUs, summing to 11 min.", "BoltzTraP2, band interpolation and Boltzmann transport, 4 runs (14 atoms, 8 bands): from 6 s (74 irreducible k-points) to 16 s (1,469 irreducible k-points) on 4 vCPUs (AMD EPYC), summing to 41 s.", "BoltzTraP2, band interpolation and Boltzmann transport, 2 runs (14 atoms, 8 bands): 41 s (4,076 irreducible k-points) and 6.6 min (11,502 irreducible k-points) on 32 vCPUs (AMD EPYC).", "Together these used 6.8 vCPU-hours."]}}